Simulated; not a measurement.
{"formula": "TaFeGe", "space_group": "Pnma", "property": "vacancy", "of": {"defect": "Fe vacancy", "charge": 0}, "method": {"name": "r²SCAN supercell, relaxed in a fixed cell", "program": "dft", "known_error": "In 25 pure metals the vacancy's energy was 0.3 eV from the measured one on average and up to 1.1 eV off; no alloy or metallic compound was checked, and of magnetic compounds only two oxides, whose O vacancies were 0.3 and 0.9 eV too high."}, "notes": ["It is in an antiferromagnetic supercell of 48 atoms that repeats every 9.6 Å.", "In the compound the chemical potential of Fe is at most its element's, and wherever it is lower, the vacancy costs less by as much.", "The values leave out spin–orbit coupling.", "The remaining notes are on the crystal's structure and ground state.", "r²SCAN can give a metal moments that are too large, or that the real one lacks, and can choose the wrong order."], "structure": {"cell": {"a": 6.413, "b": 3.565, "c": 7.626}, "sites": [["Ta", "4c", 0.0378, 0.25, 0.1627], ["Fe", "4c", 0.1351, 0.25, 0.5615], ["Ge", "4c", 0.2634, 0.25, 0.8643]], "relaxed_in": "r²SCAN", "starting_structure": "a calculated one from the Materials Project"}, "values": {"formation_energy_with_its_atom_put_in_its_element_eV": 0.84, "the_same_with_no_atom_moved_eV": 1.29, "element_as": "ferromagnetic bcc Fe (space group Im-3m)", "change_of_net_moment_muB": 3.0}, "ground_state": {"method": "r²SCAN", "program": "dft", "energy_above_hull_meV_per_atom": 0, "magnetic_order": "antiferromagnetic"}, "notes_on_the_results": {"notes": ["Relaxing moves the nearest atoms: 4 Ge by 0.20 Å inwards on average; 2 Fe by 0.14 Å outwards; 2 Ta by 0.04 Å outwards.", "A learned potential (PET-OMat) gave DFT its first guess, and found no other low minimum by pushing the atoms around this vacancy."]}, "run_times": {"this_property": ["The learned potential PET-OMat, relaxations of a supercell with a vacancy (47 atoms, 1 defect position): 29 s on 16 vCPUs (Intel Xeon).", "r²SCAN relaxation in a fixed cell, 2 runs (3×3×3 k-mesh, spin-polarised): 76 s (48 atoms, 4 steps) and 1.7 min (47 atoms, 5 steps) on 16 vCPUs (AMD EPYC).", "r²SCAN single point, 3 runs (spin-polarised): from 42 s (12 atoms, 864 k-points) to 4.9 min (47 atoms, 6×6×6 k-mesh) on 16 vCPUs (AMD EPYC), summing to 6.6 min.", "r²SCAN single point (12 atoms, 108 k-points, spin-polarised): 21 s on 4 vCPUs (AMD EPYC).", "Together these used 2.7 vCPU-hours.", "Its runs, timed or not, include those on the perfect crystal, but not any shared ones behind its element's energy."]}}